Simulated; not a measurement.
{"formula": "V2PdPt5", "space_group": "Pbam", "property": "relaxed structure and formation energy", "method": {"name": "r²SCAN", "program": "our DFT code", "known_error": "On magnetic metals in our tests, it missed measured formation enthalpies by 0.08 eV per atom and volumes by 2% on average. Its competing phases and elements may have used any of our builds. Put on one zero, their energies agreed within 0.13 meV per atom in nine of ten, but about one magnetic run in fifty ended in another state."}, "notes": ["A learned potential took the relaxation's first steps, and DFT finished it. No distortion of lower symmetry was looked for, except any that an order of spins or orbitals brings, so the crystal may be unstable against one.", "The values with spin–orbit coupling rest on a further run, with no atom moved and the spins started along c. All the others leave it out. In our tests on six compounds, our DFT code and VASP differed by 0.01 eV per atom on average in the coupling's effect on the formation energy.", "The hull is built from a list of measured and predicted phases of these elements, in the same method. Most of those were relaxed by a learned potential and then loosely by DFT, which in a few left the potential's cell as it was.", "In our tests the cohesive energies of 22 transition metals missed by 0.4 eV per atom on average, and a compound carries its elements' errors in proportion.", "The states at the Fermi level are averaged over about 0.1 eV.", "A label such as Pt1 counts that element's sites, in the structure's order.", "The formation energy is relative to bcc V, fcc Pd (ferromagnetic in r²SCAN, unlike the real metal; the moments lower that metal by about 10 meV per Pd atom) and fcc Pt.", "Our list of phases has no other structure of this formula, so none was compared.", "r²SCAN can give a metal moments that are too large, or that the real one lacks, and can choose the wrong order."], "values": {"formation_energy_eV_per_atom": -0.489, "energy_above_hull_meV_per_atom": 7, "cohesive_energy_eV_per_atom": 5.72, "band_gap_eV": 0.0, "states_at_fermi_level_per_eV_per_atom": 0.91, "unenhanced_sommerfeld_coefficient_mJ_per_K2_per_mol_of_atoms": 2.16, "density_g_per_cm3": 16.64, "volume_Å3_per_atom": 14.76, "magnetic_order": "ferromagnetic", "kind_of_order_is_decided_in_this_method": true, "net_moment_μB_per_formula_unit": 2.69, "formation_energy_with_spin_orbit_eV_per_atom": -0.477, "band_gap_with_spin_orbit_eV": 0.0, "states_at_fermi_level_with_spin_orbit_per_eV_per_atom": 0.89, "dimensions_of_bonding": 3, "is_polar": false, "nearest_neighbours_Å": {"V–Pt": 2.74, "Pd–Pt": 2.75, "Pt–Pt": 2.75}, "neighbours": {"V": "10 Pt (3 at 2.74, 4 at 2.75 and 3 at 2.76 Å) and 2 Pd at 2.76 Å [cuboctahedron]", "Pd": "8 Pt at 2.75 Å and 4 V at 2.76 Å [cuboctahedron]", "Pt1": "6 Pt at 2.75 Å, 4 V at 2.75 Å and 2 Pd at 2.75 Å [cuboctahedron]", "Pt2": "4 V (1 at 2.74, 2 at 2.75 and 1 at 2.76 Å), 6 Pt (2 at 2.75 and 4 at 2.76 Å) and 2 Pd at 2.75 Å [cuboctahedron]", "Pt3": "4 V (2 at 2.74 and 2 at 2.76 Å), 7 Pt (3 at 2.75 and 4 at 2.76 Å) and 1 Pd at 2.75 Å [cuboctahedron]"}, "shortest_distances_of_other_pairs_Å": {"V–V": 3.89, "Pd–Pd": 3.9}, "lowest_mixture_of_other_formulas": [{"formula": "VPt2", "space_group": "Immm", "share_of_atoms": 0.375, "formation_energy_eV_per_atom": -0.615, "structure_is_from": "the Materials Project"}, {"formula": "VPt3", "space_group": "Pm-3m", "share_of_atoms": 0.375, "formation_energy_eV_per_atom": -0.524, "structure_is_from": "the Materials Project"}, {"formula": "VPd4Pt3", "space_group": "Immm", "share_of_atoms": 0.25, "formation_energy_eV_per_atom": -0.276, "structure_is_from": "Alexandria"}], "energy_above_that_mixture_meV_per_atom": 7}, "structure": {"cell": {"a": 5.505, "b": 11.012, "c": 3.896}, "sites": [["V", "4g", 0.2485, 0.3746, 0], ["Pd", "2b", 0, 0, 0.5], ["Pt", "2d", 0, 0.5, 0.5], ["Pt", "4g", 0.2506, 0.1246, 0], ["Pt", "4h", 0.0008, 0.2502, 0.5]], "relaxed_in": "r²SCAN", "before_relaxation": {"source": "a calculated one from the Alexandria database", "space_group": "Pbam", "cell": {"a": 5.542, "b": 11.082, "c": 3.914}, "sites": [["V", "4g", 0.2475, 0.3745, 0], ["Pd", "2b", 0, 0, 0.5], ["Pt", "2d", 0, 0.5, 0.5], ["Pt", "4g", 0.25, 0.1246, 0], ["Pt", "4h", 0.0012, 0.2503, 0.5]]}}, "run_times": {"relaxation_and_ground_state": ["The learned potential PET-OMat, first guess at the structure, which DFT may not use (16 atoms): 10 s on 4 vCPUs (AMD EPYC).", "Our DFT code, r²SCAN single point, 2 runs (16 atoms): 15 s (40 k-points, spin-polarised) and 20 s (140 k-points, light settings) on 4 vCPUs.", "Our DFT code, r²SCAN single point, 21 runs (spin-polarised): from 17 s (16 atoms, 168 k-points, light settings) to 3.5 min (32 atoms, 210 k-points) on 16 vCPUs (Intel Xeon), summing to 22 min.", "Our DFT code, r²SCAN relaxation (16 atoms, 180 k-points, spin-polarised, 4 steps): 34 s on 16 vCPUs (Intel Xeon).", "Our DFT code, r²SCAN single point with band energies (16 atoms, 378 k-points, bands at 183 k-points, spin-polarised): 1.9 min on 16 vCPUs (Intel Xeon).", "Our DFT code, r²SCAN single point with density of states (16 atoms, 108 k-points, 864-point k-mesh for the density of states, spin-polarised): 83 s on 16 vCPUs (Intel Xeon).", "Our DFT code, r²SCAN+SOC single point with density of states (16 atoms, 108 k-points, 864-point k-mesh for the density of states): 3.0 min on 16 vCPUs (Intel Xeon).", "Together these used 7.7 vCPU-hours."]}}